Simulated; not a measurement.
{"formula": "Ni3PtSi4", "space_group": "P2_1/m", "property": "phonon-limited electrical resistivity", "method": {"name": "Harmonic phonons and their coupling to the electrons by linear response in r²SCAN, without spin–orbit coupling, and then the Boltzmann equation, whose result our own script scales to the converged plasma energy", "program": "dft", "known_error": "In our tests it gave 0.35 to 1.6 times the measured resistivities of 37 compounds, and typically 0.85 times."}, "notes": ["The resistivity is the ordered model's. Scattering by disorder is left out, and can far outweigh the phonons', so the disordered alloy's may be many times higher.", "The mesh of phonons stands for a supercell 11 Å wide. The electrons' smearing of 0.4 eV, with which the phonons were calculated, can hide a weak charge-density wave. For the sums over the Fermi surface, the phonons and their coupling were interpolated onto a much denser mesh.", "The resistivity that is given without an axis is the inverse of the conductivity's mean over directions, the mean free path is a mean too, and the plasma energy a root mean square.", "The mean free path isn't scaled to the converged plasma energy, and its convergence with the mesh for the Fermi surface wasn't checked. With an eighth of the points on the mesh for the Fermi surface, the resistivity comes out within 1%, and the wire's differs by under 1%. The full mesh's density of states is within 3% of the converged one. The phonons' own mesh wasn't refined. At q = (0, 0, 0.5), q = (0, 0.5, 0.5), q = (0.5, 0, −0.5) and q = (0.5, 0.5, −0.5) in the reciprocal axes of the cell that is given, where a distortion would double the primitive cell, the phonons are merely interpolated, so an instability there could be missed.", "Spin–orbit coupling is left out, which may matter with Pt.", "In our tests on 20 superconductors, λ in r²SCAN was typically 1.5 times the value inferred from experiment."], "structure": {"cell": {"a": 5.217, "b": 3.423, "c": 11.401, "beta": 90.28}, "sites": [["Ni", "2e", 0.0028, 0.25, 0.3506], ["Ni", "2e", 0.5063, 0.25, 0.9011], ["Ni", "2e", 0.5065, 0.25, 0.4096], ["Pt", "2e", 0.0048, 0.25, 0.8423], ["Si", "2e", 0.1781, 0.25, 0.5401], ["Si", "2e", 0.2009, 0.25, 0.0415], ["Si", "2e", 0.6632, 0.25, 0.219], ["Si", "2e", 0.676, 0.25, 0.6957]], "relaxed_in": "r²SCAN", "starting_structure": "an ordered model of a disordered alloy, made by putting other elements into a structure from the Materials Project or the Crystallography Open Database and relaxing it with the learned potential PET-OMat"}, "values": {"resistivity_300K_microohm_cm": 17, "principal_resistivity_300K_microohm_cm": [14, 15, 24], "directions_of_principal_resistivity": ["at 1° to a", "along b", "at 1° to c"], "resistivity_rise_300K_percent_per_K": 0.38, "resistivity_77K_microohm_cm": 2.2, "resistivity_of_8nm_wire_along_best_of_three_axes_300K_microohm_cm": 22, "current_weighted_mean_free_path_300K_nm": 9.4, "drude_lifetime_300K_fs": 14, "electronic_thermal_conductivity_by_wiedemann_franz_300K_W_per_m_K": 44, "plasma_energy_eV": 4.6, "principal_plasma_energy_eV": [3.7, 4.9, 5.1], "directions_of_principal_plasma_energy": ["at 2° to c", "along b", "at 2° to a"], "root_mean_square_fermi_speed_1e6_m_per_s": 0.62, "states_of_both_spins_at_fermi_level_per_eV_per_atom": 0.27, "electron_phonon_coupling_lambda": 0.29, "transport_electron_phonon_coupling": 0.33, "phonon_energy_below_which_half_of_the_transport_coupling_lies_meV": 19, "phonon_energy_below_which_half_of_the_resistivity_at_77K_lies_meV": 15}, "ground_state": {"method": "r²SCAN", "program": "dft", "energy_above_hull_meV_per_atom": 6, "magnetic_order": "none"}, "notes_on_the_results": {"notes": ["In μΩ cm, the resistivity is 1207 times the transport coupling, λ_tr, over the square of the plasma energy in eV, times 0.93 for how fully 300 K excites the phonons, and times 0.96 for the rest: the current favours the states that scatter least, and the bands change within kT of the Fermi level. The rise with temperature and the value at 77 K are by Ziman's formula, which at 77 K lay 10 to 80% above the full Boltzmann equation in our tests.", "The wire is a square one along a, the best of three directions at right angles, whose walls scatter every electron diffusely. Wires in other directions may differ: in our two tests on cubic metals, they gave up to 7% more in NiAl, and about twice as much in ReO₃."]}, "run_times": {"this_property": ["r²SCAN single point, 2 runs (16 atoms): 6 s (48 k-points) and 30 s (420 k-points) on 4 vCPUs.", "r²SCAN relaxation (16 atoms, 192 k-points, 4 steps): 38 s on 16 vCPUs (Intel Xeon).", "r²SCAN DFPT electron–phonon coupling with its ground state, Boltzmann resistivity and Eliashberg equations (16 atoms, 216 k-points, 8-point q-mesh, 4,096-point fine k- and q-mesh): 2.1 h on 60 vCPUs (Intel Xeon).", "Together these used 125 vCPU-hours."]}}